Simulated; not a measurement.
{"formula": "BAs", "space_group": "F-43m", "property": "relaxed structure and ground state", "method": {"name": "PBEsol", "program": "dft", "in_general": "The crystal is relaxed with density functional theory in a plane-wave PAW code, using PBEsol, a GGA functional, with spin. DFT starts from a learned potential's guess (PET-MAD or PET-OMat) where that lies near the starting structure, and from the starting structure too where the guess goes far. A few collinear magnetic orders are tried wherever a moment survives, and the relaxation keeps the starting symmetry unless such an order lowers it. All this is at 0 K, for perfectly ordered crystals, without zero-point energy, spin–orbit coupling, a Hubbard U or long-range dispersion forces."}, "values": {"volume_Å3_per_atom": 13.55, "density_g_per_cm3": 5.25, "formation_energy_eV_per_atom": -0.039, "band_gap_eV": 1.08, "least_direct_gap_eV": 3.25, "magnetic_order": "none"}, "structure": {"cell": {"a": 4.768}, "sites": [["B", "4a", 0, 0, 0], ["As", "4c", 0.25, 0.25, 0.25]], "relaxed_in": "PBEsol", "starting_structure": "a measured one from the Crystallography Open Database", "before_relaxation": {"space_group": "F-43m", "cell": {"a": 4.777}, "sites": [["B", "4a", 0, 0, 0], ["As", "4c", 0.25, 0.25, 0.25]]}}, "measured": ["Measured at an unlisted temperature: a = 4.777 Å (Wyckoff, Crystal Structures, volume 1, 1963; COD 9008833). The relaxed volume is 0.6% smaller."], "notes_on_the_results": {"notes": ["Relaxed BAs: space group F-43m, 2 atoms in the primitive cell, 13.55 Å³ per atom, 5.25 g/cm³", "Neighbours: B has 4 As at 2.06 Å. As has 4 B at 2.06 Å.", "Formation energy: −0.039 eV per atom, from α-rhombohedral B (space group R-3m) and grey As (space group R-3m).", "Magnetism: no moments survive from a start with parallel spins.", "Band gap (PBEsol): 1.08 eV, indirect, from Γ to a point near k = (0.78, 0, 0). The least direct gap is 3.25 eV, at Γ. Here k is in the reciprocal axes of the conventional cell."]}, "run_times": {"this_calculation": ["PBEsol single point, 2 runs (2 atoms): 1 s (7×7×7 k-mesh, spin-polarised) and 2 s (11×11×11 k-mesh) on 4 vCPUs (Intel Xeon).", "PBEsol relaxation (2 atoms, 7×7×7 k-mesh, 4 steps): 5 s on 4 vCPUs (Intel Xeon).", "PBEsol single point with band energies, 2 runs (2 atoms, 7×7×7 k-mesh): 2 s (bands at 73 k-points) and 2 s (bands at 8 k-points) on 4 vCPUs (Intel Xeon).", "Together these used 48 vCPU-seconds."]}}